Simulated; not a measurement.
{"series": "Loss of OMe2 from In(OMe2)Z3 as a neutral molecule, in the gas", "what_changes": "the ligand Z, which stays", "about": "These values are gathered from the members' own records, and the series may have further members that aren't given here. A pair of members is compared in the methods that have both. The methods disagree on it if two put it in opposite orders, each by more than any stated margin, and it's otherwise too close to tell if one is within that margin. Signs are counted likewise. A percentage is null where the mean size is within the margin. Agreement between methods doesn't show that they're right.", "quantities": [{"quantity": "the reaction's enthalpy at 298 K, in kJ/mol", "methods_and_checks": ["Single points, in Gaussian bases, on PBE0-D3(BJ) structures, with shared vibrational and spin–orbit terms. CCSD(T) is in a triple-zeta basis, with MP2's correction to quadruple zeta. A member may never have been made. The check that follows covers only the members that are marked as within it. On 25 measured binding enthalpies of neutral ligands (mostly CO on transition metals, and amines and ethers on group 13), ωB97M-V is off by a mean of 13 kJ/mol (12%), and misses the marks that were set beforehand."], "members": [{"member": "InH3(OMe2) (Z = H)", "note": "It's within the check.", "ωB97M-V": 57.1, "PBE0-D3(BJ)": 52.3, "r²SCAN-D4": 58.0, "ωB97M(2)": 59.1, "CCSD(T)": 59.0}, {"member": "InMe3(OMe2) (Z = Me)", "note": "It's within the check.", "ωB97M-V": 52.1, "PBE0-D3(BJ)": 45.4, "r²SCAN-D4": 50.8, "ωB97M(2)": 52.7, "CCSD(T)": 54.1}, {"member": "InF3(OMe2) (Z = F)", "note": "It's within the check.", "ωB97M-V": 113.7, "PBE0-D3(BJ)": 106.4, "r²SCAN-D4": 112.2, "ωB97M(2)": 115.7, "CCSD(T)": 117.8}, {"member": "InCl3(OMe2) (Z = Cl)", "note": "It's within the check.", "ωB97M-V": 100.0, "PBE0-D3(BJ)": 91.7, "r²SCAN-D4": 97.1, "ωB97M(2)": 102.1, "CCSD(T)": 102.0}, {"member": "InBr3(OMe2) (Z = Br)", "note": "It's within the check.", "ωB97M-V": 92.4, "PBE0-D3(BJ)": 84.1, "r²SCAN-D4": 87.9, "ωB97M(2)": 94.5, "CCSD(T)": 95.7}], "agreement": {"margin": 4.0, "all methods": {"on_each_member's_sign": {"agree": 5, "disagree": 0}, "on_each_pair's_order": {"agree": 10, "disagree": 0}}, "PBE0-D3(BJ) against ωB97M-V": {"on_each_member's_sign": {"agree": 5, "disagree": 0}, "on_each_pair's_order": {"agree": 10, "disagree": 0}, "mean_difference": -7.08, "mean_absolute_difference_as_percent_of_the_mean_size": 8.5, "mean_absolute_difference_in_changes_between_members_as_percent_of_their_mean_size": 5.2}, "r²SCAN-D4 against ωB97M-V": {"on_each_member's_sign": {"agree": 5, "disagree": 0}, "on_each_pair's_order": {"agree": 10, "disagree": 0}, "mean_difference": -1.86, "mean_absolute_difference_as_percent_of_the_mean_size": 2.7, "mean_absolute_difference_in_changes_between_members_as_percent_of_their_mean_size": 7.5}, "ωB97M(2) against ωB97M-V": {"on_each_member's_sign": {"agree": 5, "disagree": 0}, "on_each_pair's_order": {"agree": 10, "disagree": 0}, "mean_difference": 1.76, "mean_absolute_difference_as_percent_of_the_mean_size": 2.1, "mean_absolute_difference_in_changes_between_members_as_percent_of_their_mean_size": 1.9}, "CCSD(T) against ωB97M-V": {"on_each_member's_sign": {"agree": 5, "disagree": 0}, "on_each_pair's_order": {"agree": 10, "disagree": 0}, "mean_difference": 2.66, "mean_absolute_difference_as_percent_of_the_mean_size": 3.2, "mean_absolute_difference_in_changes_between_members_as_percent_of_their_mean_size": 3.4}}}, {"quantity": "the length of the bond that breaks, in Å", "methods_and_checks": ["Relaxed in PBE0-D3(BJ), in the DFT code. On 33 measured gas-phase bond lengths, PBE0-D3(BJ) is off by a mean of 0.009 Å (0.5%), and passes the marks that were set beforehand."], "members": [{"member": "InH3(OMe2) (Z = H)", "PBE0-D3(BJ)": 2.385}, {"member": "InMe3(OMe2) (Z = Me)", "PBE0-D3(BJ)": 2.446}, {"member": "InF3(OMe2) (Z = F)", "PBE0-D3(BJ)": 2.218}, {"member": "InCl3(OMe2) (Z = Cl)", "PBE0-D3(BJ)": 2.258}, {"member": "InBr3(OMe2) (Z = Br)", "PBE0-D3(BJ)": 2.276}]}]}